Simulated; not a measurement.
{"formula": "AcHBr2", "space_group": "P6_3/mmc", "property": "spin–orbit splittings at the band edges", "method": {"name": "r²SCAN with spin–orbit coupling", "program": "dft", "known_error": "In our tests on 11 semiconductors with no atom heavier than tellurium, r²SCAN's split-off energies were typically 5% under the measured ones (in Carrier and Wei, arXiv:cond-mat/0403409), while its gaps are usually too narrow, and its spin splittings have had only one test against measurement (Sakano et al., arXiv:1205.3005)."}, "notes": ["The bands, and so the gap, were made self-consistent with spin–orbit coupling, with no atom moved.", "The crystal has an inversion, which with time reversal keeps every level twofold, so no band's spins are split.", "Coordinates of k are in the reciprocal axes of the conventional cell.", "The remaining notes are on the crystal's structure and ground state.", "The gap of a halide in r²SCAN+rVV10 is typically 25 to 35% too narrow, by our tests."], "structure": {"cell": {"a": 4.277, "c": 14.003}, "sites": [["Ac", "2b", 0, 0, 0.25], ["H", "2c", "1/3", "2/3", 0.25], ["Br", "4f", "1/3", "2/3", 0.6082]], "relaxed_in": "r²SCAN+rVV10", "starting_structure": "a guess, made by putting other elements into another crystal's structure, and relaxing or resizing it with learned potentials"}, "values": {"r²SCAN_gap_without_the_coupling_eV": 4.79, "r²SCAN_gap_with_the_coupling_eV": 4.77, "valence_top_at": "near k = (0.04, 0.02, 0)", "conduction_bottom_at": "Γ", "valence_spin_splitting_meV": 0, "valence_spin_splitting_coefficient_α_eV_Å": 0, "conduction_spin_splitting_meV": 0, "conduction_spin_splitting_coefficient_α_eV_Å": 0}, "ground_state": {"method": "r²SCAN+rVV10", "program": "dft", "energy_above_hull_meV_per_atom": 0, "magnetic_order": "none"}, "notes_on_the_results": {"notes": ["Without the coupling, neither edge is a threefold level that lies clear of the other bands, so no split-off energy is given."]}, "run_times": {"this_property": ["r²SCAN single point, 2 runs (8 atoms): 4 s (54 k-points) and 9 s (243 k-points) on 4 vCPUs (Intel Xeon).", "r²SCAN single point with band energies, 2 runs (8 atoms, 54 k-points): 9 s (bands at 3 k-points) and 18 s (bands at 46 k-points) on 4 vCPUs (Intel Xeon).", "r²SCAN+SOC single point with band energies (8 atoms, 54 k-points, with a search for the band edges over many further k-points): 38 s on 16 vCPUs (Intel Xeon).", "Together these used 13 vCPU-minutes."]}}